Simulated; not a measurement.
{"formula": "CH5ClN6", "space_group": "P2_1/c", "property": "relaxed structure and formation energy", "method": {"name": "r²SCAN+rVV10", "program": "dft", "known_error": "On molecular and organic crystals with hydrogen in our tests, none with a Hubbard U, it put 14 formation energies 0.1 eV per atom below their measured enthalpies, and made volumes 5% too small, on average. Its competing phases and elements may have used any of our builds. Put on one zero, their energies agreed within 0.13 meV per atom in nine of ten, but about one magnetic run in fifty ended in another state."}, "notes": ["The hull is built from a list of measured and predicted phases of these elements, in the same method. Most of those were relaxed by a learned potential and then loosely by DFT, which in a few left the potential's cell as it was.", "The formation energy leaves out zero-point energy, which matters with so much hydrogen, and in our tests those of compounds rich in N–H bonds lay 0.06 to 0.19 eV per atom below their measured enthalpies.", "The cohesive energy is relative to free atoms, and not to free molecules.", "An organic compound can lie far above the hull and still keep, since its bonds change only over high barriers.", "The groups are judged by their atoms' distances, and leave out bonds to metals.", "A label such as H1 counts that element's sites, in the structure's order.", "The formation energy is relative to graphite, H₂ molecules, N₂ molecules and Cl₂ molecules.", "Our list of phases has no other structure of this formula, so none was compared.", "In a crystal of molecules, the gap in r²SCAN+rVV10 was typically 35 to 45% narrower than by G₀W₀ in our tests."], "values": {"formation_energy_eV_per_atom": -0.093, "energy_above_hull_meV_per_atom": 292, "cohesive_energy_eV_per_atom": 3.9, "band_gap_eV": 4.35, "gap_is_direct": true, "least_direct_gap_eV": 4.35, "density_g_per_cm3": 1.71, "volume_Å3_per_atom": 10.21, "magnetic_order": "none", "covalent_groups_of_non_metals_per_formula_unit": {"CH5N6": 1}, "dimensions_of_bonding": 0, "is_polar": false, "nearest_neighbours_Å": {"H–N": 1.03, "N–N": 1.28, "C–N": 1.32, "H–Cl": 2.01}, "neighbours": {"C": "3 N (1 at 1.32, 1 at 1.34 and 1 at 1.37 Å)", "H1 and H3": "1 N at 1.03 to 1.04 Å, facing 1 N at 1.85 to 1.97 Å (N–H···N 150 to 161°)", "H2 and H5": "1 N at 1.05 Å, facing 1 Cl at 2.01 to 2.05 Å (N–H···Cl 159 to 164°)", "H4": "1 N at 1.04 Å, facing 1 Cl at 2.27 Å (N–H···Cl 134°)", "N1": "1 C at 1.32 Å and 1 N at 1.35 Å (C–N–N 105°)", "N2 and N4": "2 N at 1.28 to 1.35 Å (106 to 112° apart)", "N3 and N5": "1 H at 1.03 to 1.04 Å, 1 C at 1.34 to 1.37 Å and 1 N at 1.34 to 1.42 Å (C–N–N 108 to 114°)", "N6": "3 H (1 at 1.04 and 2 at 1.05 Å) and 1 N at 1.42 Å", "Cl": "2 H at 2.01 and 2.05 Å (107° apart)"}, "lowest_mixture_of_other_formulas": [{"formula": "NH4Cl", "space_group": "P-43m", "share_of_atoms": 0.462, "formation_energy_eV_per_atom": -0.706, "structure_is_from": "the Materials Project"}, {"formula": "N2", "space_group": "P4_2/mnm", "share_of_atoms": 0.308, "formation_energy_eV_per_atom": -0.047, "structure_is_from": "the Materials Project"}, {"formula": "C3H6N6", "space_group": "P2_1/c", "share_of_atoms": 0.192, "formation_energy_eV_per_atom": -0.23}, {"formula": "C", "share_of_atoms": 0.038}], "energy_above_that_mixture_meV_per_atom": 292}, "measured": ["Measured at 153 K: a = 4.838 Å, b = 23.956 Å, c = 5.804 Å and β = 125.65° (Lin et al., Journal of Materials Chemistry A, 2013; COD 7239517). The relaxed volume is 2.9% smaller. In the measured cell, the relaxed fractional coordinates put every atom but H within 0.14 Å of its measured place, and every H within 0.30 Å. A measured place of H is often rough, above all where it was found with X-rays, which hardly see H and put it too near the atom that it is bonded to.", "Measured: volume 10.51 Å³/atom (153 K, diffraction)."], "structure": {"cell": {"a": 4.747, "b": 23.804, "c": 5.794, "beta": 125.82}, "sites": [["C", "4e", 0.2525, 0.0901, 0.2745], ["H", "4e", 0.3589, 0.0406, 0.6267], ["H", "4e", 0.2436, 0.6927, 0.1021], ["H", "4e", 0.2829, 0.6194, 0.8885], ["H", "4e", 0.3599, 0.1995, 0.3307], ["H", "4e", 0.3984, 0.1763, 0.0695], ["N", "4e", 0.0264, 0.5924, 0.4927], ["N", "4e", 0.1094, 0.5268, 0.2746], ["N", "4e", 0.2038, 0.0501, 0.4109], ["N", "4e", 0.2422, 0.5525, 0.5117], ["N", "4e", 0.4467, 0.6198, 0.1077], ["N", "4e", 0.5053, 0.1755, 0.2868], ["Cl", "4e", 0.2754, 0.1981, 0.6773]], "relaxed_in": "r²SCAN+rVV10", "before_relaxation": {"source": "a measured one from the Crystallography Open Database", "space_group": "P2_1/c", "cell": {"a": 4.838, "b": 23.956, "c": 5.804, "beta": 125.65}, "sites": [["C", "4e", 0.2353, 0.0911, 0.2721], ["H", "4e", 0.31, 0.0433, 0.58], ["H", "4e", 0.318, 0.6911, 0.133], ["H", "4e", 0.33, 0.6203, 0.926], ["H", "4e", 0.371, 0.1971, 0.317], ["H", "4e", 0.387, 0.178, 0.092], ["N", "4e", 0.0376, 0.5938, 0.4929], ["N", "4e", 0.1173, 0.5276, 0.2756], ["N", "4e", 0.1916, 0.0511, 0.409], ["N", "4e", 0.25, 0.5534, 0.5121], ["N", "4e", 0.4682, 0.6206, 0.1128], ["N", "4e", 0.4811, 0.1761, 0.2804], ["Cl", "4e", 0.2414, 0.198, 0.6652]]}}, "notes_on_the_results": {"notes": ["DFT reaches this structure both by itself and after a learned potential has taken the relaxation's first steps. No distortion of lower symmetry was looked for, except any that an order of spins or orbitals brings, so the crystal may be unstable against one.", "The strongest bonds, judged by their lengths, form separate CH₅N₆ groups and single Cl atoms, and the shortest contact between those is H–N at 1.85 Å. That joins two of one kind of part, and not parts of different kinds. Between atoms other than H it is N–N at 2.80 Å.", "The relaxed crystal is itself among the listed phases, and the Materials Project or the COD lists a sample in its space group.", "No moments survive from a start with parallel spins.", "The band gap is direct, at Γ."]}, "run_times": {"relaxation_and_ground_state": ["The learned potential PET-MAD, first guess at the structure, which DFT may not use (52 atoms): 24 s on 4 vCPUs (Intel Xeon).", "r²SCAN+rVV10 single point, 2 runs (52 atoms, spin-polarised): 13 s (20 k-points) and 25 s (21 k-points) on 16 vCPUs (Intel Xeon).", "r²SCAN+rVV10 relaxation, 5 runs (52 atoms): from 14 s (16 k-points, 3 steps) to 48 s (20 k-points, 14 steps) on 16 vCPUs (Intel Xeon), summing to 2.4 min.", "r²SCAN+rVV10 single point with band energies, 3 runs (52 atoms, 21 k-points): from 10 s (bands at 8 k-points) to 43 s (bands at 86 k-points) on 16 vCPUs (Intel Xeon), summing to 70 s.", "Together these used 68 vCPU-minutes."]}}